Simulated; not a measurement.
{"formula": "MgMo3S4", "space_group": "P-1", "property": "relaxed structure and formation energy", "method": {"name": "r²SCAN", "program": "dft", "known_error": "On compounds other than oxides and halides in our tests, it missed measured formation enthalpies by 0.06 eV per atom and volumes by 1.6% on average. Its competing phases and elements may have used any of our builds. Put on one zero, their energies agreed within 0.13 meV per atom in nine of ten, but about one magnetic run in fifty ended in another state."}, "notes": ["A learned potential took the relaxation's first steps, and DFT finished it. No distortion of lower symmetry was looked for, except any that an order of spins or orbitals brings, so the crystal may be unstable against one.", "The hull is built from a list of measured and predicted phases of these elements, in the same method. Most of those were relaxed by a learned potential and then loosely by DFT, which in a few left the potential's cell as it was.", "In our tests the cohesive energies of 22 transition metals missed by 0.4 eV per atom on average, and a compound carries its elements' errors in proportion.", "A label such as Mo1 counts that element's sites, in the structure's order.", "The formation energy is relative to hcp Mg, bcc Mo and orthorhombic S₈.", "The gap in r²SCAN is typically 20 to 30% too narrow, by our tests."], "structure": {"cell": {"a": 6.571, "b": 6.627, "c": 6.691, "alpha": 100.07, "beta": 90.94, "gamma": 98.09}, "sites": [["Mg", "2i", 0.0167, 0.209, 0.3973], ["Mo", "2i", 0.2306, 0.4043, 0.0438], ["Mo", "2i", 0.4164, 0.5313, 0.7359], ["Mo", "2i", 0.4589, 0.7718, 0.1039], ["S", "2i", 0.1441, 0.7061, 0.902], ["S", "2i", 0.2028, 0.1731, 0.7101], ["S", "2i", 0.2688, 0.6232, 0.3872], ["S", "2i", 0.364, 0.1384, 0.2106]], "relaxed_in": "r²SCAN", "before_relaxation": {"source": "a calculated one from the Alexandria database", "space_group": "P-1", "cell": {"a": 6.6, "b": 6.634, "c": 6.702, "alpha": 99.59, "beta": 90.85, "gamma": 98.16}, "sites": [["Mg", "2i", 0.0225, 0.2167, 0.4018], ["Mo", "2i", 0.2275, 0.4036, 0.0449], ["Mo", "2i", 0.4161, 0.5311, 0.7317], ["Mo", "2i", 0.459, 0.7752, 0.1027], ["S", "2i", 0.1466, 0.7068, 0.8997], ["S", "2i", 0.204, 0.1733, 0.7142], ["S", "2i", 0.2689, 0.6251, 0.3845], ["S", "2i", 0.3642, 0.1391, 0.2135]]}}, "values": {"formation_energy_eV_per_atom": -0.985, "energy_above_hull_meV_per_atom": 0, "cohesive_energy_eV_per_atom": 4.79, "band_gap_eV": 1.34, "gap_is_direct": false, "least_direct_gap_eV": 1.44, "density_g_per_cm3": 5.15, "volume_Å3_per_atom": 17.73, "magnetic_order": "none", "dimensions_of_bonding": 3, "is_polar": false, "nearest_neighbours_Å": {"Mo–S": 2.4, "Mg–S": 2.44}, "neighbours": {"Mg": "6 S at 2.44 to 3.01 Å [MgS₆ octahedron, uneven bonds, angles 72 to 101°]", "Mo1 and Mo3": "5 S at 2.40 to 2.58 Å and 4 Mo at 2.61 to 2.68 Å", "Mo2": "5 S at 2.41 to 2.71 Å and 5 Mo (4 at 2.62 to 2.68 and 1 at 3.34 Å)", "S1": "4 Mo at 2.40 to 2.52 Å and 1 Mg at 2.44 Å", "S2": "3 Mo (1 at 2.47, 1 at 2.48 and 1 at 2.56 Å) and 2 Mg at 2.47 and 2.70 Å", "S3": "4 Mo at 2.48 to 2.71 Å and 2 Mg at 2.64 and 3.01 Å", "S4": "4 Mo at 2.41 to 2.58 Å and 1 Mg at 2.68 Å"}, "shortest_distances_of_other_pairs_Å": {"Mg–Mo": 3.15, "Mg–Mg": 3.28}, "lowest_mixture_of_other_formulas": [{"formula": "MgMo6S8", "space_group": "P-1", "share_of_atoms": 0.804, "formation_energy_eV_per_atom": -0.908, "structure_is_from": "the Materials Project"}, {"formula": "MgS", "space_group": "Fm-3m", "share_of_atoms": 0.143, "formation_energy_eV_per_atom": -1.677, "structure_is_from": "the Materials Project"}, {"formula": "Mo", "share_of_atoms": 0.054}], "energy_above_that_mixture_meV_per_atom": -16}, "notes_on_the_results": {"notes": ["Through its 6 S, Mg shares a face with 1 Mo, edges with 2 Mg and 3 Mo, and corners with 13 Mo. Through its 5 S, Mo1 shares a face with 1 Mg, edges with 5 Mo, and corners with 4 Mg and 4 Mo (Mo–S–Mo 128 to 138°). Through its 5 S, Mo2 shares edges with 3 Mg and 5 Mo, and corners with 2 Mg and 4 Mo (Mo–S–Mo 128 to 134°). Through its 5 S, Mo3 shares edges with 5 Mo, and corners with 7 Mg and 4 Mo (Mo–S–Mo 129 to 138°).", "Another structure of this formula, one from the Materials Project in space group P-1 too but with its atoms arranged differently, lies 16 meV per atom above the crystal.", "The relaxed crystal is itself among the listed phases, one from Alexandria.", "No moments survive from a start with parallel spins.", "The band gap is indirect, from a point near k = (0.27, 0.1, 0.17) to a point near k = (0.15, −0.23, 0.53). The least direct gap lies at a point near k = (−0.12, 0.2, 0.43). Here k is in the reciprocal axes of the conventional cell."]}, "run_times": {"relaxation_and_ground_state": ["The learned potential PET-MAD, first guess at the structure, which DFT may not use (16 atoms): 10 s on 4 vCPUs (Intel Xeon).", "r²SCAN single point, 2 runs (16 atoms): 10 s (36 k-points, spin-polarised) and 13 s (144 k-points) on 16 vCPUs (AMD EPYC).", "r²SCAN relaxation (16 atoms, 36 k-points, 6 steps): 13 s on 16 vCPUs (AMD EPYC).", "r²SCAN single point with band energies, 3 runs (16 atoms, 36 k-points): from 8 s (bands at 30 k-points) to 13 s (bands at 151 k-points) on 16 vCPUs (AMD EPYC), summing to 30 s.", "Together these used 18 vCPU-minutes."]}}